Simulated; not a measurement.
{"material": "Hf0.5Zr0.5O2 with Sr on 3.12% of the cation sites and compensating vacancies on 1.56% of the O sites, as a (111) film at -1% biaxial strain", "series": ["Hf0.5Zr0.5O2 with 1 Sr on cation sites and 1 anion vacancy, in a cell of 32 formula units, as a (111) film: the strain changes", "Fluorite oxides with 1 Sr on cation sites and 1 anion vacancy, in a cell of 32 formula units, as a (111) film at -1% strain: the host changes", "Hf0.5Zr0.5O2 with 1 X on cation sites and 1 anion vacancy, in a cell of 32 formula units, as a (111) film at -1% strain: the element X changes"], "method": "Plane-wave PAW DFT in our DFT code, with static nuclei, in a neutral periodic cell of 32 formula units, Zr16Hf15SrO63. Structures were searched with the learned potential PET-MAD, which also proposed the steps, and relaxed on r²SCAN+rVV10's forces at the k-point (¼, ¼, ¼). Values in r²SCAN, PBEsol and LDA are each relaxed again in that functional, on its own lattice, and HSE06's are single points on the r²SCAN+rVV10 structures. Energies, gaps and charges are taken on four k-points that include Γ, after a search for lower electronic states, which also tries spin in the main method, and in the others if the gap is narrow. A gap is between the last filled and the first empty level there, a defect's included. The smooth cutoff is centred at 570 eV, or 510 eV in HSE06. The film is a bulk cell with no surfaces, whose plane is held at this strain from the same composition's stress-free polar phase (positive is tensile). It can stretch and shear out of that plane. The polar phase's long axis is a, its polar and spacer layers alternate along b, and its polar axis is c. Space groups are those of the pure oxides. The starting state was tested for a plateau by relaxing its atoms further, towards 0.001 eV/Å, and then its cell if they moved, and any fall of over 0.5 meV per formula unit was kept. The reversed states and any minimum on a route weren't tested so. The cations are in one fixed quasi-random arrangement. Coordinations are Hoppe's effective ones, with their weighted bond lengths. The dopants' and vacancies' sites aren't searched again in the reversed state, so it can differ in energy. Uniform reversal is a climbing elastic band on which the rows of anions along c are held in step, as is the ions' net shift along a and b. The atoms are otherwise free. A barrier is its top over the starting state. That top wasn't tested for a second unstable direction, so a lower way may lie beside it. The polarisation is half the charge that a reversal moves along c, by Berry phases. Those phases, and the images' and the reversed state's energies, are at (¼, ¼, ¼). The steepest slope is the field along c at which the band's own path would run downhill throughout. Nothing is relaxed in a field, so it only estimates the intrinsic coercive field. Real films switch by nuclei and moving walls, at lower fields. The free path holds no atoms, and its barrier depends on the cell's size. It was searched with PET-MAD, on which its way between the saddles rests. The other methods have only the saddle that is highest in the main one.", "known_errors": ["The checks against measurements give mean differences, for r²SCAN+rVV10 unless another method is named. Our marks were set beforehand. A value's is in brackets, and changes between compositions or stresses have to be within 50% of their size, with 80% going the right way.", "The polarisation by the tetragonal route, against spontaneous ones inferred from Y-doped HfO2 films: 12% off on 3 values (mark 20%). This met our marks.", "That polarisation, against √3 times the remanent one of (111) HfO2 films with Ce, Y or Zr: 2.1 times as large on 5 values (mark 20%); the changes are 46% off; 2 of 2 go the right way. This missed our marks. A remanent value counts only the part of a film that is polar and switches.", "The steepest slope of a uniform reversal's energy against its polarisation, on the route where it's least, against the coercive fields along c of (111) HfO2 films with Ce, Y or Zr: 7.7 times as large on 5 values (mark 50%). This missed our marks. Films switch by nuclei and moving walls.", "Barriers have no measured values. Other dopants weren't checked, nor the effects of vacancies or strain.", "VASP's r²SCAN+rVV10 differs by 4% on 22 barriers (of 74 meV per formula unit on average).", "In undoped crystals, on 24 barriers (of 106 meV per formula unit on average), the differences from the RPA are 5% for r²SCAN+rVV10, 7% for r²SCAN, 5% for PBEsol, 9% for LDA and 12% for HSE06.", "The free path is searched twice, the second time harder, and the lower sound one is kept. ", "Our DFT code warns that the Berry phases' mesh is coarse, but 2×2×4 k-points changed 15 polarisations by 0.3% at most.", "Another quasi-random arrangement of the dopants changed 48 uniform barriers by 11% on average, and 37 meV per formula unit at most."], "starting_state": {"r²SCAN+rVV10": {"a_b_c_A": [5.238, 5.03, 5.069], "angles_deg": [89.2, 89.3, 89.3], "volume_per_cation_site_A3": 33.38, "by_element": {"Sr": {"coordination": 6.3, "bond_A": 2.433, "bader_charge_e": 1.59}, "Hf": {"coordination": 6.7, "bond_A": 2.122, "bader_charge_e": 2.72}, "Zr": {"coordination": 6.7, "bond_A": 2.137, "bader_charge_e": 2.68}, "O": {"coordination": 3.4, "bond_A": 2.13, "bader_charge_e": -1.35}}, "mean_anion_shifts_from_fluorite_A": {"tetragonal_along_a": 0.345, "polar_along_c": 0.287, "antipolar_along_c": 0.283}, "mean_stress_in_the_plane_GPa": -3.9}, "gap_eV": {"r²SCAN+rVV10": 4.07, "HSE06": 5.18}}, "uniform_reversal": {"by the tetragonal structure": {"motion": "The threefold oxygens go back through their fluorite sites, and the same layers end polar.", "barrier_meV_per_formula_unit": {"r²SCAN+rVV10": 62.2, "r²SCAN": 59.4, "PBEsol": 57.2, "LDA": 55.9, "HSE06": 54.5}, "polarisation_uC_per_cm2": {"r²SCAN+rVV10": 50.7, "r²SCAN": 49.0, "PBEsol": 51.2, "LDA": 53.0}, "steepest_slope_as_a_field_there_and_back_MV_per_cm": {"r²SCAN+rVV10": [11.0, 8.3], "r²SCAN": [10.5, 7.7], "PBEsol": [10.7, 8.0], "LDA": [10.2, 7.7]}, "reversed_state's_energy_meV_per_formula_unit": {"r²SCAN+rVV10": 36.5, "r²SCAN": 34.3, "PBEsol": 32.2, "LDA": 33.7}, "r²SCAN+rVV10": {"band": "It began as a straight one by the undistorted tetragonal structure, since a band by way of the relaxed tetragonal minimum was higher.", "polarisation_normal_to_the_film_uC_per_cm2": 29.9, "anions'_mean_travel_against_the_cations_A": 0.546, "effective_charge_of_an_anion_over_that_travel_e": -1.97, "images": {"charge_switched_uC_per_cm2": [0.0, 6.5, 13.4, 21.0, 28.8, 36.1, 49.0, 61.4, 70.5, 77.0, 87.4, 95.0, 101.3], "energy_meV_per_formula_unit": [0.0, 6.5, 21.4, 37.3, 47.0, 49.5, 46.7, 52.1, 59.5, 62.1, 54.7, 42.0, 36.5], "largest_force_left_eV_per_A": 0.03}}, "top": {"r²SCAN+rVV10": {"a_b_c_A": [5.227, 5.056, 5.08], "angles_deg": [88.8, 89.3, 89.1], "volume_per_cation_site_A3": 33.55, "by_element": {"Sr": {"coordination": 6.7, "bond_A": 2.391, "bader_charge_e": 1.58}, "Hf": {"coordination": 6.3, "bond_A": 2.117, "bader_charge_e": 2.73}, "Zr": {"coordination": 6.4, "bond_A": 2.131, "bader_charge_e": 2.69}, "O": {"coordination": 3.2, "bond_A": 2.128, "bader_charge_e": -1.36}}, "mean_anion_shifts_from_fluorite_A": {"tetragonal_along_a": 0.291, "polar_along_c": -0.121, "antipolar_along_c": -0.099}, "mean_stress_in_the_plane_GPa": -4.0}, "gap_eV": {"r²SCAN+rVV10": 4.17, "HSE06": 5.3}}}, "with the layers changing roles": {"motion": "The spacer layers turn polar as the polar ones turn into spacers. Halfway is the Pbcn structure, or the tetragonal one where the antipolar shift vanishes.", "barrier_meV_per_formula_unit": {"r²SCAN+rVV10": 56.9, "r²SCAN": 53.5, "PBEsol": 53.4, "LDA": 53.4, "HSE06": 50.4}, "polarisation_uC_per_cm2": {"r²SCAN+rVV10": 50.6, "r²SCAN": 48.6, "PBEsol": 51.0, "LDA": 53.2}, "steepest_slope_as_a_field_there_and_back_MV_per_cm": {"r²SCAN+rVV10": [11.1, 8.7], "r²SCAN": [10.3, 8.3], "PBEsol": [10.4, 8.3], "LDA": [10.1, 7.9]}, "reversed_state's_energy_meV_per_formula_unit": {"r²SCAN+rVV10": 26.2, "r²SCAN": 23.7, "PBEsol": 25.0, "LDA": 28.1}, "antipolar_shift_near_halfway_A": {"r²SCAN+rVV10": 0.03, "r²SCAN": 0.03, "PBEsol": 0.03, "LDA": 0.02}, "r²SCAN+rVV10": {"polarisation_normal_to_the_film_uC_per_cm2": 29.8, "anions'_mean_travel_against_the_cations_A": 0.545, "effective_charge_of_an_anion_over_that_travel_e": -1.96, "images": {"charge_switched_uC_per_cm2": [0.0, 5.8, 11.1, 17.6, 36.7, 44.8, 43.6, 52.2, 63.9, 74.0, 84.8, 93.4, 101.1], "energy_meV_per_formula_unit": [0.0, 5.4, 16.1, 30.5, 48.5, 46.8, 49.4, 45.7, 52.0, 56.8, 48.8, 33.9, 26.2], "largest_force_left_eV_per_A": 0.07}}, "top": {"r²SCAN+rVV10": {"a_b_c_A": [5.235, 5.062, 5.088], "angles_deg": [88.7, 89.1, 89.0], "volume_per_cation_site_A3": 33.69, "by_element": {"Sr": {"coordination": 6.7, "bond_A": 2.42, "bader_charge_e": 1.59}, "Hf": {"coordination": 6.3, "bond_A": 2.114, "bader_charge_e": 2.73}, "Zr": {"coordination": 6.3, "bond_A": 2.132, "bader_charge_e": 2.69}, "O": {"coordination": 3.2, "bond_A": 2.127, "bader_charge_e": -1.36}}, "mean_anion_shifts_from_fluorite_A": {"tetragonal_along_a": 0.297, "polar_along_c": -0.104, "antipolar_along_c": 0.114}, "mean_stress_in_the_plane_GPa": -2.9}, "gap_eV": {"r²SCAN+rVV10": 4.27, "HSE06": 5.38}}}, "across the cation planes": {"motion": "The threefold oxygens go on through a plane of cations, by the Pbcm structure. That moves charge the opposite way to the other two routes.", "barrier_meV_per_formula_unit": {"r²SCAN+rVV10": 141.2, "r²SCAN": 152.7, "PBEsol": 143.3, "LDA": 140.2, "HSE06": 168.3}, "polarisation_uC_per_cm2": {"r²SCAN+rVV10": 64.1, "r²SCAN": 65.3, "PBEsol": 64.1, "LDA": 64.0}, "steepest_slope_as_a_field_there_and_back_MV_per_cm": {"r²SCAN+rVV10": [16.8, 16.6], "r²SCAN": [17.7, 17.3], "PBEsol": [17.8, 17.1], "LDA": [19.1, 17.9]}, "reversed_state's_energy_meV_per_formula_unit": {"r²SCAN+rVV10": 0.2, "r²SCAN": 0.5, "PBEsol": 0.4, "LDA": 0.0}, "r²SCAN+rVV10": {"polarisation_normal_to_the_film_uC_per_cm2": 37.7, "anions'_mean_travel_against_the_cations_A": 0.67, "effective_charge_of_an_anion_over_that_travel_e": -2.02, "images": {"charge_switched_uC_per_cm2": [0.0, 7.1, 16.5, 29.4, 45.6, 63.9, 82.5, 98.4, 111.3, 121.1, 128.1], "energy_meV_per_formula_unit": [0.0, 6.9, 32.2, 76.9, 122.3, 140.9, 121.7, 78.6, 34.4, 7.6, 0.2], "largest_force_left_eV_per_A": 0.06}}, "top": {"r²SCAN+rVV10": {"a_b_c_A": [5.268, 4.983, 5.001], "angles_deg": [90.5, 89.7, 89.5], "volume_per_cation_site_A3": 32.82, "by_element": {"Sr": {"coordination": 6.0, "bond_A": 2.449, "bader_charge_e": 1.59}, "Hf": {"coordination": 6.2, "bond_A": 2.112, "bader_charge_e": 2.71}, "Zr": {"coordination": 6.0, "bond_A": 2.116, "bader_charge_e": 2.67}, "O": {"coordination": 3.0, "bond_A": 2.105, "bader_charge_e": -1.35}}, "mean_anion_shifts_from_fluorite_A": {"tetragonal_along_a": 0.357, "polar_along_c": 0.612, "antipolar_along_c": 0.612}, "mean_stress_in_the_plane_GPa": -2.3}, "gap_eV": {"r²SCAN+rVV10": 3.95, "HSE06": 5.02}}}}, "easiest_uniform_route": {"r²SCAN+rVV10": "with the layers changing roles", "r²SCAN": "with the layers changing roles", "PBEsol": "with the layers changing roles", "LDA": "with the layers changing roles", "HSE06": "with the layers changing roles"}, "lowest_free_path_found": {"search": "PET-MAD relaxed 14 paths, towards 3 reversed states. The one that was kept, by its r²SCAN+rVV10 top, began as the route across the cation planes, taken by single rows of oxygen. It has 7 high summits in PET-MAD, of which r²SCAN+rVV10 refined 1.", "barrier_meV_per_formula_unit": {"r²SCAN+rVV10": 40.2, "r²SCAN": 39.6, "PBEsol": 36.7, "LDA": 39.7, "HSE06": 40.1}, "PET-MAD": {"deepest_well_on_the_way_under_both_polar_states_meV_per_formula_unit": 17}, "r²SCAN+rVV10": {"barrier_eV_per_cell": 1.29, "barrier_over_the_lowest_uniform_one": 0.71, "rows_of_oxygen_at_the_top": {"under a fifth of the way": 5, "on their way": 3, "over four fifths of the way": 0}}, "top": {"r²SCAN+rVV10": {"a_b_c_A": [5.211, 5.052, 5.122], "angles_deg": [88.4, 89.0, 89.4], "volume_per_cation_site_A3": 33.69, "by_element": {"Sr": {"coordination": 6.5, "bond_A": 2.446, "bader_charge_e": 1.59}, "Hf": {"coordination": 6.5, "bond_A": 2.122, "bader_charge_e": 2.72}, "Zr": {"coordination": 6.6, "bond_A": 2.139, "bader_charge_e": 2.68}, "O": {"coordination": 3.3, "bond_A": 2.131, "bader_charge_e": -1.35}}, "mean_anion_shifts_from_fluorite_A": {"tetragonal_along_a": 0.329, "polar_along_c": 0.41, "antipolar_along_c": 0.41}, "mean_stress_in_the_plane_GPa": -1.3}, "gap_eV": {"r²SCAN+rVV10": 4.14, "HSE06": 5.24}}}, "changes": {"from": "Hf0.5Zr0.5O2 with Sr on 3.12% of the cation sites and compensating vacancies on 1.56% of the O sites, as a (111) film at 0% biaxial strain", "the barrier to uniform reversal by the tetragonal structure, in meV per formula unit": {"r²SCAN+rVV10": 4.4, "r²SCAN": 2.1, "PBEsol": 2.7, "LDA": 4.2, "HSE06": 1.0, "methods_agree_on_the_sign": "too close to tell"}, "the barrier to uniform reversal with the layers changing roles, in meV per formula unit": {"r²SCAN+rVV10": -1.7, "r²SCAN": -3.3, "PBEsol": -2.2, "LDA": -0.7, "HSE06": -4.6, "methods_agree_on_the_sign": "too close to tell"}, "the barrier to uniform reversal across the cation planes, in meV per formula unit": {"r²SCAN+rVV10": -6.1, "r²SCAN": -5.4, "PBEsol": -5.6, "LDA": -8.0, "HSE06": -5.5, "methods_agree_on_the_sign": "yes"}, "the barrier on the lowest free path found, in meV per formula unit": {"r²SCAN+rVV10": -7.1, "r²SCAN": -7.3, "PBEsol": -7.5, "LDA": -0.2, "HSE06": -3.9, "methods_agree_on_the_sign": "too close to tell", "note": "The two paths lead to different reversed states, by different routes, which the methods can rank differently."}, "the polarisation that reverses by the tetragonal structure, in μC/cm²": {"r²SCAN+rVV10": 2.0, "r²SCAN": 1.9, "PBEsol": 1.8, "LDA": 1.8, "methods_agree_on_the_sign": "yes"}, "the polarisation that reverses across the cation planes, in μC/cm²": {"r²SCAN+rVV10": -1.1, "r²SCAN": -1.1, "PBEsol": -1.0, "LDA": -1.1, "methods_agree_on_the_sign": "yes"}}, "r²SCAN+rVV10_structure_at_the_top_with_the_layers_changing_roles": {"cell_A": [[10.469, 0.131, 0.103], [0.05, 10.122, 0.103], [0.05, 0.131, 10.175]], "fractional_positions": {"Sr": "0.9944 0.9910 0.0120", "Hf": "0.0105 0.9992 0.5311; 0.9920 0.2613 0.7807; 0.0105 0.4891 0.5229; 0.9854 0.7593 0.2787; 0.2590 0.2560 0.5268; 0.2586 0.7593 0.5274; 0.4844 0.2509 0.2720; 0.4930 0.2546 0.7688; 0.5070 0.4984 0.0257; 0.5046 0.4928 0.5233; 0.4872 0.7543 0.2757; 0.7441 0.0225 0.7632; 0.7526 0.2568 0.0318; 0.7620 0.2674 0.5314; 0.7479 0.7459 0.0364", "Zr": "0.9845 0.2477 0.2704; 0.0083 0.4982 0.0342; 0.0153 0.7310 0.7551; 0.2348 0.9955 0.2742; 0.2481 0.0022 0.7744; 0.2579 0.2485 0.0281; 0.2415 0.4993 0.2766; 0.2502 0.4958 0.7843; 0.2597 0.7559 0.0315; 0.5112 0.0006 0.0213; 0.5033 0.9977 0.5216; 0.4954 0.7457 0.7631; 0.7435 0.0059 0.2754; 0.7423 0.5013 0.2830; 0.7505 0.5140 0.7823; 0.7606 0.7669 0.5333", "O": "0.1558 0.1190 0.1347; 0.0772 0.1086 0.3762; 0.1682 0.1020 0.6111; 0.1052 0.1224 0.8568; 0.1017 0.3678 0.1539; 0.1464 0.3703 0.4033; 0.1095 0.3638 0.6488; 0.1494 0.3669 0.9010; 0.1650 0.6049 0.1242; 0.0805 0.6121 0.3792; 0.1555 0.6177 0.6382; 0.0977 0.6065 0.8834; 0.1153 0.8523 0.1602; 0.1413 0.8689 0.4054; 0.1138 0.8678 0.6465; 0.1549 0.8590 0.8887; 0.4107 0.1392 0.1270; 0.3304 0.1427 0.3750; 0.4090 0.1395 0.6303; 0.3495 0.1351 0.8815; 0.3523 0.3827 0.1492; 0.3963 0.3832 0.4013; 0.3570 0.3826 0.6493; 0.4032 0.3823 0.8984; 0.4112 0.6382 0.1339; 0.3299 0.6431 0.3791; 0.4065 0.6347 0.6274; 0.3497 0.6338 0.8822; 0.3559 0.8877 0.1471; 0.3920 0.8833 0.4000; 0.3609 0.8801 0.6467; 0.4165 0.8795 0.8949; 0.6545 0.1100 0.1270; 0.5795 0.1083 0.3723; 0.6512 0.1315 0.6255; 0.5972 0.1281 0.8795; 0.6001 0.3615 0.1475; 0.6439 0.3684 0.4035; 0.6093 0.3816 0.6550; 0.6533 0.3884 0.9042; 0.6560 0.6023 0.1328; 0.5797 0.6101 0.3788; 0.6547 0.6305 0.6394; 0.6025 0.6362 0.8946; 0.5987 0.8582 0.1422; 0.6435 0.8676 0.3995; 0.6123 0.8843 0.6552; 0.6991 0.8980 0.9107; 0.8886 0.1439 0.1422; 0.8262 0.1459 0.3858; 0.9093 0.1441 0.6320; 0.8437 0.1477 0.8777; 0.8490 0.3882 0.1495; 0.8956 0.3866 0.4021; 0.8583 0.3920 0.6531; 0.8997 0.3960 0.9003; 0.9087 0.6386 0.1349; 0.8266 0.6485 0.3815; 0.9096 0.6365 0.6229; 0.8523 0.6683 0.8772; 0.8446 0.8721 0.1555; 0.8946 0.8906 0.4060; 0.8678 0.8879 0.6679"}}, "run_times": ["tighter r²SCAN+rVV10 relaxations of the phases in our DFT code, 6 runs (95 atoms): 65 to 96 s each on 8 vCPUs (AMD EPYC 9755, Intel Xeon).", "one route's r²SCAN+rVV10 relaxations and elastic bands in our DFT code, with starts and steps from PET-MAD, 4 runs (95 atoms): 633 to 1,308 s each on 8 vCPUs (AMD EPYC 9755).", "a search for paths with PET-MAD, and its r²SCAN+rVV10 saddles in our DFT code, 2 runs (95 atoms): 1,223 to 1,347 s each on 16 vCPUs (AMD EPYC 9755, Intel Xeon 6975P-C).", "r²SCAN+rVV10 single points in our DFT code, with a search for lower electronic states and Bader charges (95 atoms): 1,882 s on 8 vCPUs (AMD EPYC 9755).", "the phases, bands and saddle relaxed again in r²SCAN, in our DFT code, with steps from PET-MAD (95 atoms): 1,974 s on 8 vCPUs (AMD EPYC 9755).", "tighter r²SCAN relaxations of the phases in our DFT code (95 atoms): 340 s on 8 vCPUs (AMD EPYC 9755).", "r²SCAN single points in our DFT code, with a search for lower electronic states (95 atoms): 944 s on 8 vCPUs (AMD EPYC 9755).", "the phases, bands and saddle relaxed again in PBEsol, in our DFT code, with steps from PET-MAD (95 atoms): 1,580 s on 8 vCPUs (AMD EPYC 9755).", "tighter PBEsol relaxations of the phases in our DFT code (95 atoms): 283 s on 8 vCPUs (AMD EPYC 9755).", "PBEsol single points in our DFT code, with a search for lower electronic states (95 atoms): 227 s on 8 vCPUs (AMD EPYC 9755).", "the phases, bands and saddle relaxed again in LDA, in our DFT code, with steps from PET-MAD (95 atoms): 2,301 s on 8 vCPUs (AMD EPYC 9755).", "tighter LDA relaxations of the phases in our DFT code (95 atoms): 158 s on 8 vCPUs (AMD EPYC 9755).", "LDA single points in our DFT code, with a search for lower electronic states (95 atoms): 178 s on 8 vCPUs (AMD EPYC 9755).", "HSE06 single points in our DFT code, with a search for lower electronic states (95 atoms): 72 s on one H100.", "r²SCAN+rVV10 single points in our DFT code, with a search for lower electronic states and Berry phases (95 atoms): 2,281 s on 8 vCPUs (AMD EPYC 9755).", "r²SCAN single points in our DFT code, with a search for lower electronic states and Berry phases (95 atoms): 2,501 s on 8 vCPUs (AMD EPYC 9755).", "PBEsol single points in our DFT code, with a search for lower electronic states and Berry phases (95 atoms): 557 s on 8 vCPUs (AMD EPYC 9755).", "LDA single points in our DFT code, with a search for lower electronic states and Berry phases (95 atoms): 486 s on 8 vCPUs (AMD EPYC 9755)."]}